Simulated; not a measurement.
{"formula": "BaH2I", "space_group": "Amm2", "property": "spin–orbit splittings at the band edges", "method": {"name": "r²SCAN with spin–orbit coupling", "program": "dft", "known_error": "In our tests on 11 semiconductors with no atom heavier than tellurium, r²SCAN's split-off energies were typically 5% under the measured ones (in Carrier and Wei, arXiv:cond-mat/0403409), while its gaps are usually too narrow, and its spin splittings have had only one test against measurement (Sakano et al., arXiv:1205.3005)."}, "notes": ["The bands, and so the gap, were made self-consistent with spin–orbit coupling, with no atom moved.", "Coordinates of k are in the reciprocal axes of the conventional cell.", "The remaining notes are on the crystal's structure and ground state.", "The gap in r²SCAN+rVV10 is typically 20 to 30% too narrow, by our tests."], "structure": {"cell": {"a": 4.594, "b": 4.614, "c": 19.293}, "sites": [["Ba", "2a", 0, 0, 0], ["Ba", "2b", 0.5, 0, 0.359], ["H", "2a", 0, 0, 0.4291], ["H", "2b", 0.5, 0, 0.929], ["H", "4d", 0, 0.0812, 0.1508], ["I", "2a", 0, 0, 0.7843], ["I", "2b", 0.5, 0, 0.5743]], "relaxed_in": "r²SCAN+rVV10", "starting_structure": "a calculated one from the Alexandria database"}, "values": {"r²SCAN_gap_without_the_coupling_eV": 3.57, "r²SCAN_gap_with_the_coupling_eV": 3.49, "valence_top_at": "near k = (0, 0.13, 1)", "conduction_bottom_at": "Γ", "valence_spin_splitting_meV": 4, "conduction_spin_splitting_meV": 0, "conduction_spin_splitting_coefficient_α_eV_Å": "under 0.05"}, "ground_state": {"method": "r²SCAN+rVV10", "program": "dft", "energy_above_hull_meV_per_atom": 33, "magnetic_order": "none"}, "notes_on_the_results": {"notes": ["Without the coupling, neither edge is a threefold level that lies clear of the other bands, so no split-off energy is given.", "Spins at the valence edge: the band's two branches lie 4.3 meV apart. The edge lies 0.170 Å⁻¹ from the zone-boundary point k = (0, 0, 1), where time reversal makes them meet, and 23 meV higher than the band there. That is more than the splitting, so the edge has been moved by something else, and no linear coefficient describes it.", "Spins at the conduction edge: the band's two branches lie within 1 meV of each other. Near Γ they have no splitting that is linear in k, or one with a coefficient under 0.05 eV Å. The fit gives about 0.009, which is too small to be resolved here.", "The remaining notes are on the crystal's structure and ground state.", "The crystal's relaxation began in space group Cm with 8 atoms in the primitive cell, and ended within 0.03 Å of the higher symmetry of space group Amm2."]}, "run_times": {"this_property": ["r²SCAN single point, 2 runs (8 atoms): 10 s (48 k-points) and 20 s (196 k-points) on 4 vCPUs (Intel Xeon).", "r²SCAN single point with band energies, 2 runs (8 atoms, 48 k-points): 20 s (bands at 29 k-points) and 33 s (bands at 109 k-points) on 4 vCPUs (Intel Xeon).", "r²SCAN+SOC single point with band energies (8 atoms, 48 k-points, with a search for the band edges over many further k-points): 30 s on 16 vCPUs (Intel Xeon).", "Together these used 14 vCPU-minutes."]}}